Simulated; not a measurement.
{"formula": "LaAlO3", "space_group": "P-1", "property": "orbital make-up of the electronic states", "method": {"name": "r²SCAN, with Löwdin's projections of the states", "program": "our DFT code", "known_error": "In our tests on 61 crystals, our DFT code and VASP agreed within 0.05 eV on a centre and 1 point on a share nine times in ten, but another choice of orbitals often changes a share by 10 to 60% of itself, and typically moves a centre by 0.1 eV, or by 0.3 for an early metal's d and 0.7 for a metal's p."}, "notes": ["Our DFT code projects the states on free atoms' orbitals, made orthogonal by Löwdin's method, and our own script averages over energy, so counts and shares are approximate.", "A shell's centre is the mean energy of the middle 80% of its filled states, over all its element's atoms, and its marks are the means around their 10% and 90% points. Its count includes its share of the bonds, so a formally empty shell has one too.", "What a shell has below the lowest energy that is counted, as in the 2s bands of N, O and F, is left out, so its count can be short.", "Energies are from the valence-band top, and states are counted down to −12 eV. A shell may have gaps between its marks, so its centre is a mean and needn't be a level. Weight in a distant band can pull a mark far out, and the centre too.", "The shares of the highest filled and the lowest empty state are means over any states that are degenerate with them. Those within 0.3 eV can differ, since a flatter band nearby can outweigh that state.", "The d shell of La is wide enough to take in part of the neighbours' states, so its weight in the filled states can be too high.", "The f shell of La is empty in the free atom, so its count is mixed in from other states, and its weight in the filled states depends much on the projection.", "r²SCAN puts the empty f levels of La too low, so their share of the lowest empty states can be too high.", "The remaining notes are on the crystal's structure and ground state.", "The gap in r²SCAN is typically 20 to 30% too narrow, by our tests."], "caution": "Some of these results are doubtful; see the notes after them.", "values": {"filled_shells": {"La 5d": {"electrons_per_atom": 1.1, "centre_eV": -1.9, "lower_mark_eV": -3.3, "upper_mark_eV": -0.7}, "La 4f": {"electrons_per_atom": 0.2, "centre_eV": -1.01, "lower_mark_eV": -2.7, "upper_mark_eV": -0.2}, "Al 3p": {"electrons_per_atom": 0.7, "centre_eV": -2.5, "lower_mark_eV": -3.7, "upper_mark_eV": -1.2}, "O 2p": {"electrons_per_atom": 5.0, "centre_eV": -1.5, "lower_mark_eV": -3.5, "upper_mark_eV": -0.3}}, "shares_within_0.3_eV_of_the_valence_band_top_percent": {"O 2p": 92, "La 4f": 2, "La 5d": 2, "the rest": 3}, "shares_within_0.3_eV_of_the_conduction_band_bottom_percent": {"La 4f": 21, "La 5d": 6, "O 2p": 4, "Al 3p": 4, "the rest": 65}, "shares_of_the_highest_filled_state_percent": {"O 2p": 94, "La 5d": 2, "La 4f": 1, "the rest": 3}, "shares_of_the_lowest_empty_state_percent": {"La 4f": 14, "La 5d": 5, "O 2p": 3, "Al 3p": 3, "the rest": 75}}, "structure": {"cell": {"a": 7.293, "b": 7.854, "c": 8.28, "alpha": 76.13, "beta": 82.82, "gamma": 88.98}, "sites": [["La", "2i", 0.0304, 0.2545, 0.4849], ["La", "2i", 0.2498, 0.4092, 0.824], ["La", "2i", 0.2846, 0.9169, 0.7942], ["Al", "2i", 0.2242, 0.0962, 0.1879], ["Al", "2i", 0.2415, 0.5438, 0.1844], ["Al", "2i", 0.4428, 0.758, 0.4053], ["O", "2i", 0.0098, 0.03, 0.3127], ["O", "2i", 0.031, 0.5684, 0.309], ["O", "2i", 0.2319, 0.1047, 0.9759], ["O", "2i", 0.2325, 0.6382, 0.9726], ["O", "2i", 0.2462, 0.3162, 0.2002], ["O", "2i", 0.2897, 0.7077, 0.5924], ["O", "2i", 0.314, 0.2312, 0.6043], ["O", "2i", 0.3967, 0.9736, 0.2913], ["O", "2i", 0.424, 0.6164, 0.2696]], "relaxed_in": "r²SCAN", "starting_structure": "a calculated one from the Materials Project"}, "ground_state": {"method": "r²SCAN", "program": "our DFT code", "energy_above_hull_meV_per_atom": 99, "magnetic_order": "none"}, "notes_on_the_results": {"notes": ["The rest of the states lies in shells that aren't named, such as most elements' outer s, or in no orbital, as between the atoms. At the conduction-band bottom it is so large that the named shells are a poor description. Most metals' empty p shells aren't projected on, so their neighbours' counts and shares take in part of that weight.", "The remaining notes are on the crystal's structure and ground state.", "The crystal lies 99 meV per atom above another structure of this formula, a measured one (COD 1521190) in space group R-3c."]}, "run_times": {"this_property": ["Our DFT code, r²SCAN single point with density of states (30 atoms, 4×4×4 k-mesh, 448-point k-mesh for the density of states): 1.8 min on 16 vCPUs (AMD EPYC)."]}}